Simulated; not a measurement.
{"formula": "SiOF2", "space_group": "Pnna", "property": "relaxed structure and formation energy", "method": {"name": "r²SCAN+rVV10", "program": "dft", "known_error": "On crystals of molecules or chains in our tests, it missed measured formation enthalpies by 0.07 eV per atom and volumes by 3% on average; but in 131 F-rich crystals, r²SCAN+rVV10, mostly without a U, made every volume smaller than the measured one, by 6% on average. Its competing phases and elements may have used one too. Put on one zero, their energies agreed within 0.13 meV per atom in nine of ten, but about one magnetic run in fifty ended in another state."}, "notes": ["A learned potential took the relaxation's first steps, and DFT finished it. No distortion of lower symmetry was looked for, except any that an order of spins or orbitals brings, so the crystal may be unstable against one.", "The hull is built from a list of measured and predicted phases of these elements, in the same method. Most of those were relaxed by a learned potential and then loosely by DFT, which in a few left the potential's cell as it was.", "The formation energy is relative to diamond Si, O₂ molecules and F₂ molecules.", "The gap of a halide in r²SCAN+rVV10 is typically 25 to 35% too narrow, by our tests."], "structure": {"cell": {"a": 4.6, "b": 4.613, "c": 12.118}, "sites": [["Si", "4c", 0.25, 0, 0.1745], ["O", "4d", 0.1063, 0.25, 0.25], ["F", "8e", 0.0107, 0.6431, 0.3994]], "relaxed_in": "r²SCAN+rVV10", "before_relaxation": {"source": "a calculated one from the Alexandria database", "space_group": "Pnna", "cell": {"a": 5.261, "b": 4.962, "c": 12.997}, "sites": [["Si", "4c", 0.25, 0, 0.18], ["O", "4d", 0.1537, 0.25, 0.25], ["F", "8e", 0.0212, 0.5966, 0.3906]]}}, "values": {"formation_energy_eV_per_atom": -3.229, "energy_above_hull_meV_per_atom": 63, "cohesive_energy_eV_per_atom": 5.59, "band_gap_eV": 7.17, "gap_is_direct": true, "least_direct_gap_eV": 7.17, "density_g_per_cm3": 2.12, "volume_Å3_per_atom": 16.07, "magnetic_order": "none", "dimensions_of_bonding": 1, "is_polar": false, "nearest_neighbours_Å": {"Si–F": 1.57, "Si–O": 1.61}, "neighbours": {"Si": "2 F at 1.57 Å and 2 O at 1.61 Å [SiF₂O₂ tetrahedron]", "O": "2 Si at 1.61 Å (132° apart)", "F": "1 Si at 1.57 Å"}, "shortest_distances_of_other_pairs_Å": {"Si–Si": 2.94}, "lowest_mixture_of_other_formulas": [{"formula": "SiF4", "space_group": "I-43m", "share_of_atoms": 0.625, "formation_energy_eV_per_atom": -3.401, "structure_is_from": "the Materials Project"}, {"formula": "SiO2", "space_group": "P3_221", "share_of_atoms": 0.375, "formation_energy_eV_per_atom": -3.055, "structure_is_from": "the Materials Project"}], "energy_above_that_mixture_meV_per_atom": 42}, "notes_on_the_results": {"notes": ["Through its 2 O and 2 F, Si shares corners with 2 Si (Si–O–Si 132°).", "The strongest bonds, judged by their lengths, form chains, and the shortest contact between those is F–F at 2.74 Å.", "The crystal lies 63 meV per atom above another structure of this formula, one from our own calculations in space group P2_12_12_1. That structure has a formation energy of −3.292 eV per atom and 12.6 Å³ per atom, and is listed with 16 atoms in its primitive cell. On its own mesh of k-points, that structure's gap is 7.3 eV in r²SCAN+rVV10.", "No moments survive from a start with parallel spins.", "The band gap is direct, at Γ."]}, "run_times": {"relaxation_and_ground_state": ["The learned potential PET-MAD, first guess at the structure, which DFT may not use (16 atoms): 12 s on 4 vCPUs (Intel Xeon).", "r²SCAN+rVV10 single point (16 atoms, 32 k-points, spin-polarised): 16 s on 4 vCPUs (AMD EPYC).", "r²SCAN+rVV10 relaxation, 2 runs (16 atoms): 8 s (168 k-points, 2 steps) and 10 s (32 k-points, 11 steps) on 16 vCPUs (AMD EPYC).", "r²SCAN+rVV10 relaxation (16 atoms, 32 k-points, 2 steps): 12 s on 4 vCPUs (AMD EPYC).", "r²SCAN+rVV10 single point with band energies (16 atoms, 32 k-points, bands at 69 k-points): 6 s on 16 vCPUs (AMD EPYC).", "r²SCAN+rVV10 single point with band energies (16 atoms, 32 k-points, bands at 4 k-points): 8 s on 4 vCPUs (AMD EPYC).", "Together these used 9.6 vCPU-minutes."]}}